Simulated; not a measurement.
{"formula": "WMo3Te2Se2S4", "space_group": "P3m1", "property": "plasma frequency and Fermi velocity", "method": {"name": "r²SCAN+rVV10", "program": "The DFT code and BoltzTraP2 26.3.1", "known_error": "In our tests on 28 metals, its plasma frequencies missed the measured ones by 13% in the median and were mostly too high, most of all in the magnets Fe and FeSn, at 1.7 and 2.6 times the measured."}, "notes": ["BoltzTraP2 interpolated the bands from 305 irreducible k-points. The sums over the Fermi surface are at 300 K, without spin–orbit coupling. The plasma frequency is Drude's, unscreened. All electrons are taken to have one mean free path λ, which isn't calculated. Correlations that make electrons heavier are left out."], "caution": "Some of these results are doubtful; see the notes after them.", "values": {"plasma_frequency_eV": 0.56, "rms_fermi_velocity_1e5_m_per_s": 1.95, "resistivity_times_mean_free_path_1e-16_ohm_m2": 338, "lowest_plasma_frequency_eV": 0.0, "highest_plasma_frequency_eV": 0.68, "resistivity_times_mean_free_path_along_best_axis_1e-16_ohm_m2": 225, "resistivity_times_mean_free_path_along_worst_axis_1e-16_ohm_m2": null}, "structure": {"cell": {"a": 3.286, "c": 26.181}, "sites": [["W", "1a", 0, 0, 0], ["Mo", "1a", 0, 0, 0.5088], ["Mo", "1b", "1/3", "2/3", 0.243], ["Mo", "1b", "1/3", "2/3", 0.7654], ["Te", "1b", "1/3", "2/3", 0.4363], ["Te", "1b", "1/3", "2/3", 0.5814], ["Se", "1a", 0, 0, 0.1794], ["Se", "1a", 0, 0, 0.3065], ["S", "1a", 0, 0, 0.7073], ["S", "1a", 0, 0, 0.8235], ["S", "1b", "1/3", "2/3", 0.0583], ["S", "1b", "1/3", "2/3", 0.9417]], "relaxed_in": "r²SCAN+rVV10", "starting_structure": "a calculated one from the Alexandria database"}, "ground_state": {"method": "r²SCAN+rVV10", "program": "dft", "energy_above_hull_meV_per_atom": 58, "magnetic_order": "none"}, "notes_on_the_results": {"notes": ["The plasma frequency is 0.68 eV in the ab plane and 0.00 along c, with a root mean square of 0.56. On their own k-mesh, these sums have 0.064 states per eV and atom at the Fermi level.", "The resistivity times λ is 225 × 10⁻¹⁶ Ω m² in the ab plane and over 100000 along c, with a harmonic mean of 338. A product of over 999 isn't given as a value, since it is only rough, and the k-mesh's noise can make it far too low.", "A plasma frequency under 0.2 eV may be mostly the k-mesh's noise.", "In this method it has few carriers, whose number rests on a slight overlap of the bands, so these figures are only rough.", "The remaining notes are on the crystal's structure and ground state.", "The crystal's relaxation moved far from the starting structure.", "The ground state's bands, in r²SCAN+rVV10, touch or overlap only slightly, and that functional can close a real gap."]}, "run_times": {"this_property": ["r²SCAN+rVV10 single point with band energies, 5 runs (12 atoms, 225 k-points): from 11 s (bands at 48 k-points) to 43 s (bands at 320 k-points) on 16 vCPUs (AMD EPYC), summing to 2.4 min.", "BoltzTraP2, band interpolation and Boltzmann transport, 3 runs (12 atoms, 3 bands): from 2 s (48 irreducible k-points) to 2 s (305 irreducible k-points) on 4 vCPUs (AMD EPYC), summing to 6 s.", "Together these used 39 vCPU-minutes."]}}